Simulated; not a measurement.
{"property": "capture of carriers at a defect's level", "host": "wurtzite GaN", "formula": "GaN", "space_group": "P6_3mc", "defect": "a vacancy of Ga next to an interstitial F", "symbol": "v_Ga–F_i", "level": "(+1/0)", "series": ["Capture at the levels of v_Ga–F_i in wurtzite GaN", "Capture at the (+1/0) level of v_Ga in wurtzite GaN, alone and with a neighbouring defect", "Capture at the (+1/0) level of F_i in wurtzite GaN, alone and with a neighbouring defect"], "method": "Every value is calculated by DFT, and not measured, in our plane-wave PAW DFT code. Each is under its method's name: the screened hybrid HSE06; DD-r²SCAN, which is r²SCAN with a share of 1/ε∞ = 0.184 of unscreened exact exchange; the middle-range hybrid HISS; or plain r²SCAN, whose gap is too narrow. The cell has 156 sites, on r²SCAN's lattice, with one mean-value k-point and smooth cutoffs centred on 510 eV (HSE06 and HISS) and 570 eV (DD-r²SCAN and r²SCAN). Each charge's start came from a search of many sites, shapes and spins in r²SCAN and HSE06, on an earlier build. HSE06 relaxed those starts. To find two states that a downhill path joins, one charge's structure is then given the other charge and relaxed. Each method relaxed both states at those spins, and followed each along the line through the minima, with closed shells kept unpolarised. Lower electronic states were searched for at both minima's structures, and not at the other points. The points take a looser SCF tolerance than the default, which moved a test's energy by under 0.2 meV. Where the carrier leaves its orbital on the defect, the difference of the two curves is extended as a straight line. Levels have Kumagai and Oba's correction (Phys. Rev. B 89, 195205), and count from that method's own band edges. The ions beyond the cell are added, as a second vibration that a point charge displaces, to the relaxation energies, Huang–Rhys factors, light, barriers and cross-sections. Cross-sections follow Alkauskas, Yan and Van de Walle (Phys. Rev. B 90, 075202), on each method's anharmonic curves. All take HSE06's electron–phonon coupling with the bands within 26 meV of the edge, uncorrected for the cell's charge, and a point charge's Sommerfeld factor at HSE06's harmonic mean mass. That analysis is by our own code. There is no spin–orbit coupling, dispersion term, vibrational entropy or narrowing of the gap by vibrations.", "lab_check": {"result": "This kind missed most of the marks that were set before it was compared with measurements. Only its levels passed. The figures are HSE06's, mostly for Si, Ge and GaN, and no gate oxide or silicon nitride was checked.", "levels": "Passed in HSE06 and DD-r²SCAN, and missed in the other two. 55 of 57 were found, and missed by 0.13 eV on average (10% of the gap), and by up to 0.67. DD-r²SCAN's missed by 0.13, HISS's by 0.18 and r²SCAN's by 0.28. Differences within a host missed by 0.14 eV, which is 90% of their mean size, though those over 0.2 eV had the right sign in 93% of pairs. The only three in oxides (Ga₂O₃ and ZnO) were all about 0.4 eV too shallow (34 to 71% of their depth). HSE06's gaps of GaN and AlN are 8% too narrow, and the other hybrids' 5 to 16% too wide. Oxides' gaps may be further off.", "relaxation_energies": "Missed. 20 were too large by 0.17 eV on average (53% of the measured mean), as an offset and not a factor, and the other hybrids' were larger still. In GaN about 0.07 eV of that comes from how the measured ones are defined. Changes within a host were good to 28%, and those over 0.1 eV had the right sign in 96% of pairs. Ten phonon energies were 37% too low, largely as they leave out the ions beyond the cell.", "light": "Missed. All 16 energies were too low, by 0.45 eV on average (17%; DD-r²SCAN's missed by 12% and HISS's by 11%) and by up to 1.3 in ZnO, though changes over 0.2 eV within a host all had the right sign. Ten widths in GaN were within 11% on average, but their order was unreliable.", "cross_sections": "Missed badly. 30 of 44 got a value. The 16 that release under three times their relaxation energy were off by a median factor of 10, and by up to 10⁵. The other 14 were off by a median factor of about 6,000, and by up to 10¹⁰ or more, nearly all too low, as were all 7 at attractive centres.", "barriers": "Missed. The cross-sections' own had a value for only 11, which missed by 0.02 eV on average, or as much as their size. Of the 16 classical barriers on the curves, 8 were under 0.1 eV, and the rest were 0.12 to 2.3 eV. So a high barrier or a small cross-section here doesn't show that the real capture is slow."}, "known_error": "A random sample, of 69 levels of 25 defects, was repeated in HSE06 in a cell about twice as large, at one k-point. In gaps over 2 eV the levels moved by 0.3% of the gap on average, the relaxation energies by 1.5% of their mean and the barriers by 5% of theirs. In narrower gaps those were 1.3%, 7% and 27%, the last mostly in a few cases. Cross-sections typically moved under twofold, but at worst by over 10⁵ (in Ge). By the later, fuller set of those repeats, about one in nine distances between the minima, and one in seven Huang–Rhys factors, moved by 10% or more. Searching 26 crossings in all coordinates changed their barriers by about 20% of their mean, and lowered 5 by over 0.1 eV. In a small cell, VASP's HSE06 repeated 172 sums of the two relaxation energies to 0.3% of their mean in the wider gaps, and to 0.5% in the narrower. In one more it ended in another electronic state, and was 55% higher. A barrier that rests on an extended curve is rough. Searching 61 defects again, with three times the random moves, found a lower state at 7 of their 183 stable charges (4%).", "definitions": "Q is the mass-weighted distance along the straight line from the higher charge's minimum (x = 0) to the lower's (x = 1). A charge's relaxation energy is its energy at the other's structure above its own minimum. Its phonon energy is from the cell's curvature along Q about that minimum, and its Huang–Rhys factor counts the phonons in its relaxation. A barrier on the curves is the least classical energy at which the two states meet, with the carrier at its band's edge. Tunnelling or a crossing off the line can make a real activation energy far lower, and a repulsive centre's field adds to it. Marcus's is (released − λ)²/4λ, for the mean relaxation energy λ, where the two are within twofold. A capture is inverted if it releases more than the final charge's relaxation energy. Light's energies are vertical ones, between the level and that band's edge. They're given where they lie in the gap and both charges keep the carrier on the defect, and don't show that it glows. A width is at half height, for a Gaussian. It takes one vibration along the line for all those in the cell, and so is narrower than they would give wherever soft and stiff ones both take part. A cross-section is for direct capture by many phonons alone, into one final structure, and is the coefficient over √(3kT/m), with the density-of-states mass. It leaves out capture through excited or hydrogen-like states, other vibrations, Auger capture and light, so a real one can be far larger. The carrier is taken to be in its band, though many oxides trap holes by themselves. A host's atom between the sites, with an empty site beside it, has sometimes just swung aside by about 1 Å, with its bonds whole. A small v is a vacancy.", "notes_with_values_in_HSE06_unless_they_name_another_method": ["Some of these results are doubtful; see the notes after them."], "band_gap_eV": {"HSE06": 3.21, "DD-r²SCAN": 3.69, "HISS": 4.06, "r²SCAN": 2.36}, "level_above_valence_band_eV": {"HSE06": 1.1, "DD-r²SCAN": 1.4, "HISS": 1.59, "r²SCAN": 0.49}, "distance_between_the_minima_u½Å": {"HSE06": 2.0, "DD-r²SCAN": 2.05, "HISS": 2.03, "r²SCAN": 1.28}, "longest_move_of_an_atom_Å": {"HSE06": 0.2, "DD-r²SCAN": 0.22, "HISS": 0.2, "r²SCAN": 0.08}, "part_of_each_relaxation_energy_from_ions_beyond_the_cell_eV": 0.14, "states": [{"charge": 1, "net_spin_μB": 1, "structure_in_HSE06": "One F lies 0.69 Å from a 4-fold site of Ga, with 1 N at 1.45 Å.", "relaxation_energy_eV": {"HSE06": 0.64, "DD-r²SCAN": 0.68, "HISS": 0.75, "r²SCAN": 0.34}, "phonon_energy_meV": {"HSE06": 32, "DD-r²SCAN": 33, "HISS": 35, "r²SCAN": 32}, "Huang_Rhys_factor": {"HSE06": 17.0, "DD-r²SCAN": 18.0, "HISS": 19.0, "r²SCAN": 7.8}}, {"charge": 0, "net_spin_μB": 2, "structure_in_HSE06": "One F lies 0.78 Å from a 4-fold site of Ga, with 1 N at 1.44 Å.", "relaxation_energy_eV": {"HISS": 0.74, "r²SCAN": 0.33}, "phonon_energy_meV": {"HSE06": 32, "DD-r²SCAN": 33, "HISS": 36, "r²SCAN": 31}, "Huang_Rhys_factor": {"HSE06": 12.0, "DD-r²SCAN": 15.0, "HISS": 18.0, "r²SCAN": 7.6}}], "electron_capture": {"reaction": "v_Ga–F_i(+1) + e⁻ → v_Ga–F_i(0)", "centre": "attractive", "energy_released_eV": {"HSE06": 2.12, "DD-r²SCAN": 2.29, "HISS": 2.47, "r²SCAN": 1.87}, "barrier_rests_on_an_extended_curve_in": "HSE06, DD-r²SCAN and HISS", "barrier_on_the_curves_eV": {"HSE06": "0.8 to 1.6, by whether the extension is straight or follows the carrier's eigenvalue, whose 0.8 is usually the nearer", "DD-r²SCAN": "1.0 to 1.3, by whether the extension is straight or follows the carrier's eigenvalue, whose 1.0 is usually the nearer"}, "Marcus's_barrier_eV": {"HSE06": 1.09, "DD-r²SCAN": 1.1, "HISS": 0.99, "r²SCAN": 1.74}, "emitted_light_eV": {"HSE06": 1.64, "DD-r²SCAN": 1.72, "HISS": 1.72, "r²SCAN": 1.54}, "its_width_at_0_K_eV": {"HISS": 0.42, "r²SCAN": 0.32}, "absorbed_light_that_frees_the_carrier_eV": {"HSE06": 2.75, "DD-r²SCAN": 2.96, "HISS": 3.22, "r²SCAN": 2.22}, "doubts_on_the_cross_section": "An attractive centre often captures much faster through its hydrogen-like states.", "direct_multiphonon_cross_section_at_300_K_cm²": {"HISS": 3.6e-24, "r²SCAN": "under 1e-24"}, "in_HSE06": {"coupling_eV_per_u½Å": 0.0099, "coupling_taken_at": "v_Ga–F_i(0)", "Sommerfeld_factor_at_300_K": 7.4}}, "hole_capture": {"reaction": "v_Ga–F_i(0) + h⁺ → v_Ga–F_i(+1)", "centre": "neutral", "energy_released_eV": {"HSE06": 1.1, "DD-r²SCAN": 1.4, "HISS": 1.59, "r²SCAN": 0.49}, "barrier_on_the_curves_eV": {"HSE06": 0.09, "r²SCAN": 0.02}, "Marcus's_barrier_eV": {"HSE06": 0.13, "DD-r²SCAN": 0.24, "HISS": 0.24, "r²SCAN": 0.02}, "emitted_light_eV": {"HSE06": 0.46, "DD-r²SCAN": 0.73, "HISS": 0.84, "r²SCAN": 0.15}, "its_width_at_0_K_eV": {"DD-r²SCAN": 0.41, "HISS": 0.44}, "absorbed_light_that_frees_the_carrier_eV": {"HSE06": 1.57, "DD-r²SCAN": 1.98, "HISS": 2.34, "r²SCAN": 0.83}, "direct_multiphonon_cross_section_at_300_K_cm²": {"HSE06": 2.2e-16, "DD-r²SCAN": 2.4e-17, "HISS": 8.8e-18}, "its_range_among_the_hybrids_in_decades": 1.4, "in_HSE06": {"coupling_eV_per_u½Å": 0.044, "coupling_taken_at": "v_Ga–F_i(0)", "Sommerfeld_factor_at_300_K": 1.0, "coefficient_at_300_K_cm³_per_s": 2.2e-09, "cross_section_cm²": {"150 K": 1.4e-16, "450 K": 3.1e-16}, "its_activation_energy_near_300_K_eV": 0.02}}, "agreement_between_methods": {"the_level_lies": {"in the gap's lower half": "HSE06, DD-r²SCAN, HISS and r²SCAN"}, "the_lower_barrier_on_the_curves_is": {"the hole's": "HISS and r²SCAN"}, "the_electron's_capture_is": {"inverted": "HSE06, DD-r²SCAN, HISS and r²SCAN"}, "the_hole's_capture_is": {"inverted": "HSE06, DD-r²SCAN, HISS and r²SCAN"}, "range_of_λ_among_the_hybrids_as_percent_of_its_mean": 30}, "atoms_in_HSE06": {"orbital_that_takes_the_carrier": "By Löwdin's projections at x = 0.5 and one k-point, which can make like atoms differ, it has 77% on N2 (mostly p), and 3% on the half of the atoms that is furthest from the defect.", "bonds_and_near_distances_that_change_most_Å_from_+1_to_0": ["Ga2–N2 1.938 → 1.863", "Ga3–N2 1.925 → 1.852", "Ga1–N2 1.927 → 1.858", "N3–Ga2 1.934 → 1.974", "Ga1–N4 1.933 → 1.968", "N5–Ga2 1.937 → 1.970"], "columns": "atom | place at x = 0, in Å from the defect's middle | move to x = 1, in Å | moments at x = 0 and 1, in μB | Bader charges likewise", "nearest_atoms": ["F1 | 0.00 0.00 0.00 | -0.02 -0.19 0.06 | 0.02 0.04 | -0.43 -0.42", "N1 | 1.17 -0.68 -0.51 | 0.02 -0.04 0.00 | 0.00 0.00 | -0.82 -0.83", "N2 | -0.59 2.46 -0.55 | -0.01 -0.12 0.06 | -0.76 0.07 | -1.19 -1.63", "N3 | -0.58 0.33 -3.03 | 0.00 0.01 -0.01 | 0.00 0.01 | -1.66 -1.67", "Ga2 | -0.58 2.18 -2.47 | 0.00 0.01 0.12 | -0.03 0.00 | 1.70 1.69", "N4 | 2.61 2.17 -0.46 | -0.01 0.01 0.00 | 0.00 0.00 | -1.68 -1.69", "Ga3 | -2.23 3.12 0.21 | 0.08 -0.03 -0.04 | -0.03 0.00 | 1.70 1.69", "N5 | 1.02 3.09 -3.06 | 0.00 0.00 0.00 | -0.01 0.00 | -1.68 -1.69", "N6 | 1.02 4.94 -0.46 | 0.01 0.01 0.01 | -0.03 0.00 | -1.68 -1.69", "N7 | -2.18 4.94 -0.46 | -0.02 0.02 0.01 | -0.04 0.00 | -1.67 -1.69"]}, "curves_in_HSE06": {"columns": "x | Q in u½Å | the cell's energy in eV above its own minimum, of v_Ga–F_i(+1) | of v_Ga–F_i(0). Brackets mark a point that the curve leaves out, as one charge's electrons are changing their state there or before it, and a dash one that wasn't obtained.", "points": ["-2.33 | -4.65 | 2.589 | (3.242)", "-1.69 | -3.38 | 1.394 | (1.996)", "-1.10 | -2.20 | 0.597 | (1.143)", "0.00 | 0.00 | 0.000 | (0.333)", "0.25 | 0.50 | 0.031 | 0.220", "0.50 | 1.00 | 0.124 | 0.108", "0.75 | 1.50 | 0.279 | 0.028", "1.00 | 2.00 | 0.495 | 0.000", "1.56 | 3.11 | 1.179 | 0.156", "2.08 | 4.17 | (1.912) | 0.610", "2.63 | 5.25 | – | 1.406", "3.20 | 6.39 | – | 2.604"]}, "host_crystal": {"primitive_cell_Å": ["3.1839 0.0000 0.0000", "-1.5920 2.7574 0.0000", "0.0000 0.0000 5.1846"], "supercell_matrix": [[3, -1, 1], [-2, -3, 2], [1, -2, -2]], "nearest_image_Å": 12.6, "means_over_directions_in_r²SCAN": {"optical_permittivity": 5.43, "static_permittivity": 9.95, "mean_longitudinal_optical_phonon_meV": 91}, "masses_of_one_band_and_valley_in_HSE06": {"electron": {"density_of_states": 0.2, "harmonic_mean": 0.2}, "hole": {"density_of_states": 1.4, "harmonic_mean": 0.51}}}, "notes_on_the_results": {"notes_with_values_in_HSE06_unless_they_name_another_method": ["In the search for starts v_Ga–F_i(+1) had another spin within 0.1 eV, so its spin is undecided.", "v_Ga–F_i(+1) has opposed moments, and may be a broken-symmetry stand-in for its true spin state.", "The search for starts, in HSE06 or r²SCAN, met a state well under its own lowest v_Ga–F_i(0), at this charge or another, in which the host had rearranged further or another defect had formed. That state wasn't taken as a start.", "In the search for starts v_Ga–F_i(0) had another spin within 0.1 eV, so its spin is undecided.", "In HSE06, DD-r²SCAN and HISS v_Ga–F_i(0) changes its electronic state on the way to the conduction band, probably as its remaining hole hops to the carrier's atom. Its curve is extended from before that change."]}, "run_times": ["HSE06 relaxation and search for lower electronic states in our DFT code, 3 runs (156 atoms): 23 to 29 s each on one H100.", "HSE06 in our DFT code: both charges' relaxations, the points of both curves, and the searches for lower electronic states (156 atoms): 220 s on one H100.", "HSE06 relaxation of the perfect supercell, and band edges in the primitive cell, in our DFT code (156 atoms): 16 s on one H200.", "HSE06 electron–phonon couplings with the band edges in our DFT code (156 atoms): 171 s on one H100.", "DD-r²SCAN in our DFT code: both charges' relaxations, the points of both curves, and the searches for lower electronic states (156 atoms): 328 s on one H100.", "DD-r²SCAN relaxation of the perfect supercell, and band edges in the primitive cell, in our DFT code (156 atoms): 23 s on one H200.", "HISS in our DFT code: both charges' relaxations, the points of both curves, and the searches for lower electronic states (156 atoms): 389 s on one H100.", "HISS relaxation of the perfect supercell, and band edges in the primitive cell, in our DFT code (156 atoms): 27 s on one H200.", "r²SCAN in our DFT code: both charges' relaxations, the points of both curves, and the searches for lower electronic states (156 atoms): 1,479 s on 32 vCPUs (AMD EPYC 9755).", "r²SCAN relaxation of the perfect supercell, and band edges in the primitive cell, in our DFT code (156 atoms): 24 s on 32 vCPUs (AMD EPYC)."]}